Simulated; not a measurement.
{"formula": "RbNi(CN)2Cl", "space_group": "I4/mmm", "property": "band gap", "method": {"name": "HSE06, without phonons or spin–orbit coupling", "program": "dft", "known_error": "In our tests on 44 magnetic insulators of 3d metals, HSE06 missed the measured gap, mostly an edge of absorption, by 0.7 eV on average, and was usually too wide."}, "notes": ["Whether the gap is direct is judged in the zone of the magnetic cell, which is twice as large as the crystal's primitive cell and folds its bands.", "Excitations within a partly filled d shell can absorb light far below this gap.", "The remaining notes are on the crystal's structure and ground state.", "r²SCAN can choose the wrong magnetic order, or give one to a crystal that really has none."], "structure": {"cell": {"a": 7.054, "c": 10.958}, "sites": [["Rb", "4d", 0, 0.5, 0.25], ["Ni", "2a", 0, 0, 0], ["Ni", "2b", 0, 0, 0.5], ["C", "8h", 0.1827, 0.1827, 0], ["N", "8h", 0.2991, 0.2991, 0], ["Cl", "4e", 0, 0, 0.2745]], "relaxed_in": "r²SCAN", "starting_structure": "a calculated one from the Materials Project"}, "values": {"band_gap_eV": 3.92, "gap_type": "indirect", "least_direct_gap_eV": 4.21}, "ground_state": {"method": "r²SCAN", "program": "dft", "energy_above_hull_meV_per_atom": 178, "band_gap_eV": 2.07, "magnetic_order": "antiferromagnetic"}, "run_times": {"this_property": ["HSE06 single point with band energies (28 atoms, 15 k-points, bands at 5 k-points, spin-polarised): 84 s on 16 vCPUs (AMD EPYC)."]}}